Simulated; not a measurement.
{"formula": "LaSe2", "space_group": "P2_1/c", "property": "point defect", "of": {"defect": "As on Se's site", "site": ["Se", "4e", 0.4978, 0.6762, 0.384]}, "method": {"name": "HSE06 supercell at one k-point, with the atoms held where r²SCAN+rVV10 left them after a search in PBEsol, and corrected for its size", "program": "VASP 6.6.1, with our DFT code for the band gap and the permittivities, and pydefect 0.10.1 for the correction", "known_error": "Only two deep acceptors' levels were checked, which were 0.06 and 0.13 eV deeper than measured."}, "notes": ["Only the nearest neighbours are listed, so longer bonds may be left out.", "A shallow level's depth isn't the hybrid's own, since the model takes its mass and permittivity from the study in r²SCAN."], "caution": "Some of these results are doubtful; see the notes after them.", "structure": {"cell": {"a": 8.585, "b": 4.262, "c": 8.516, "beta": 90.16}, "sites": [["La", "4e", 0.2236, 0.2211, 0.3727], ["Se", "4e", 0.1344, 0.7418, 0.1253], ["Se", "4e", 0.4978, 0.6762, 0.384]], "relaxed_in": "r²SCAN+rVV10", "starting_structure": "a calculated one from the Materials Project"}, "values": {"host_band_gap_eV": 0.68, "stable_charges": [0, -1], "transition_levels": [{"charges": "0/-1", "above_valence_band_eV": 0.0, "below_conduction_band_eV": 0.68, "kind": "shallow acceptor"}]}, "ground_state": {"method": "r²SCAN+rVV10", "program": "our DFT code", "energy_above_hull_meV_per_atom": 0, "magnetic_order": "none"}, "notes_on_the_results": {"notes": ["Charges from +1 to −1 were calculated, in a supercell of 48 atoms whose images lie 12.0 Å apart. There, at one mean-value k-point, away from Γ, VASP relaxed nine defect structures with PBEsol, and then, with r²SCAN+rVV10, the best at each charge that the defect held. A relaxation stops, often at its first step in the second functional, once it is predicted to gain under 4 meV more in the first or 8 meV in the second, and that gain is counted. One that runs out of steps may have up to 50 meV left. The size correction (after Kumagai and Oba) uses a static permittivity of 17 to 41 by axis. Of two sites it is on the one that is lowest at a charge of −1, by 1.75 eV in PBEsol. Its other charges were started only there, and on another site its levels may differ.", "VASP then ran HSE06 on two of the defect's structures and on the perfect cell, with the atoms held. Those are the states that were stable in r²SCAN or might become so, and the hybrid hasn't tested any other charge. The valence-band top is the perfect cell's highest level, moved by r²SCAN's step from its k-point to the true top, and the gap of 0.7 eV is HSE06's by our DFT code.", "As the Fermi level rises through the gap, the defect's charge goes from 0 to −1. (0/−1) is shallow: no deeper state of its hole was found, and a hydrogen-like model with a calculated band mass of 0.32 free-electron masses binds it by under 0.01 eV. No positive state was found to be stable in the gap.", "Counting from the valence-band top, the study from r²SCAN+rVV10's energies, in the same gap, has (0/−1) shallow, under 0.01 eV from the valence-band top by a hydrogen-like model.", "At a charge of −1, it has 4 Se at 2.52 to 3.00 Å, where Se had 2 Se at 2.48 to 3.12 Å.", "In HSE06 some of the charge is in a band at a charge of 0, so that state is left out.", "Much of the conduction-band bottom lies on La, whose 4f levels r²SCAN+rVV10 misplaces, so the defect's levels are less sure than usual.", "These further numbers aren't settled. A state at a charge of 0 isn't counted, since some of the charge is in a band. If it is counted, then by HSE06's own states, at 0 and −1, (0/−1) lies 0.07 eV inside the valence band. The energy of so spread a hole depends on the cell. At its one k-point, the perfect crystal's highest filled level lies 0.39 eV below the valence-band top, and the hole gains up to 0.10 eV by exchange with itself.", "The remaining notes are on the crystal's structure and ground state.", "In r²SCAN+rVV10, a gap as narrow as this crystal's is often half the real one, or less."]}, "run_times": {"this_property": ["Our DFT code, r²SCAN single point, 2 runs (12 atoms): 10 s (36 k-points) and 18 s (108 k-points) on 4 vCPUs (AMD EPYC).", "Our DFT code, r²SCAN single point with band energies (12 atoms, 72 k-points, bands at 147 k-points): 20 s on 16 vCPUs (AMD EPYC).", "Our DFT code, r²SCAN single point with band energies, 3 runs (12 atoms, 72 k-points): from 13 s (bands at 4 k-points) to 19 s (bands at 31 k-points) on 4 vCPUs (AMD EPYC), summing to 49 s.", "Our DFT code, HSE06 single point with band energies (12 atoms, 72 k-points, bands at 2 k-points): 6.6 min on 16 vCPUs (AMD EPYC).", "Our DFT code, r²SCAN DFPT Γ-point phonons, permittivity and Born charges with their ground state (12 atoms, 72 k-points, 270-point k-mesh for the density and further k-points of its own for the field's response): 4.4 min on 16 vCPUs (AMD EPYC).", "pydefect, finite-size charge corrections, 19 runs: 2 to 3 s each on 4 vCPUs, summing to 39 s.", "Its runs, timed or not, include those on the perfect crystal, and the semilocal search for the defect's structures."]}}